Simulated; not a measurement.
{"property": "binding energies and charge levels of a defect pair", "host": "germanium", "formula": "Ge", "space_group": "Fd-3m", "defect": "B on a site of Ge next to P on a site of Ge", "symbol": "B_Ge–P_Ge", "method": "The defects' values and the gaps are calculated by DFT, and not measured. The main ones are the hybrid HSE06's, with r²SCAN's beside them where those were obtained. The program is the DFT code, a plane-wave PAW code, at 420 eV, with one mean-value k-point in each supercell. In every functional the cell is held at r²SCAN's lattice, and the host's sites and the distances between them are r²SCAN's. At each charge r²SCAN relaxed many starts in the small cell (sites, bonds made or broken, spins and random moves), and the best of those in the main cell. HSE06 then relaxed the best few at the charges that might be stable, with further starts where a carrier might settle on one atom. In the main cell the lowest states' energies add r²SCAN's change from that k-point to a 2×2×2 mesh. Charged cells have Kumagai and Oba's correction (Phys. Rev. B 89, 195205), by our own code, with the static permittivity. Band edges are the perfect crystal's in the same functional, a hybrid's from a coarse mesh plus r²SCAN's change to a fine one, and they aren't shifted to the measured gap. As a check of the size, r²SCAN's lowest structures were relaxed again in the large cell. There is no spin–orbit coupling, dispersion term or vibrational energy. Each run's spin is collinear and fixed. Open shells with no net spin were tried only on dangling bonds in a covalent crystal, or where some moments had turned over by themselves. Holes on separate anions were mostly tried only with parallel spins, so their net spin is undecided.", "known_error": "Against 60 measured levels of pairs, most of them in Si and none a deep one in an oxide, this method's HSE06 missed by 0.09 eV on average and by at most 0.42, so close levels or spins may be in the wrong order, and 14 of the 60 came out metastable or at or beyond a band's edge. Against 18 measured binding energies HSE06 missed by 0.21 eV on average and by at most 0.74, nearly always binding too strongly. Other functionals' values weren't checked against measurements. Levels in wide-gap oxides and nitrides are probably less sure, since they move with the share of exact exchange. The large cell moved about 95% of r²SCAN's levels and bindings by 0.09 eV or less, though it tends to move a layered host's further. Searching 61 defects again, with three times the random moves, found a lower state in HSE06 for 5 of them, by 0.2 to 0.5 eV, and at 7 of 183 stable charges.", "definitions": "The two parts are nearest neighbours of their kinds of site, and an interstitial lies beside its partner or on an atom beside it. A binding energy is the separate parts' energy less the pair's, so it's positive where they attract. At a fixed charge the parts share it in the cheapest way that their counted states allow, which may leave a hole (h⁺) or an electron (e⁻) to the crystal. At a given Fermi level each has its own stable charge, and electrons come and go at that level. A neutral defect is the lowest of its neutral state and its charged ones with their carriers given to the crystal, at the band's edge or self-trapped. Each charge has the lowest sites, shape and spin that were found for it, so a level may join states on unlike sites. Levels are thermodynamic. Stable charges, structures and unlabelled values are HSE06's. A level at or just beyond an edge is of a localised state, and may lie inside the real gap, above all where HSE06's is too narrow. Another functional's values are for the same charges, from its own valence band, and may lie outside its own gap. They're left out where no such state was obtained in it, or its lowest isn't counted. A state isn't counted if a carrier has over 30% of its weight spread on the far half of the atoms, so shallow, hydrogen-like levels are missing, and such a donor or acceptor shows as charged across the gap. Nor is one in which the host breaks down at an extreme charge, by joining its anions with more holes than the parts bring or by further atoms leaving their sites, though most that have a milder charge's shape do count, as do most pairs with v_O at +2. Such states weren't searched in full. A state's energy is its cell's less the perfect cell's, with its electrons exchanged at the valence band's top and no reservoir for its atoms. Its nearest atoms are in Å from its middle. An atom's moment is the spin in its share of the cell, which can be a neighbour's dangling bond's. A small v is a vacancy.", "notes_with_values_in_HSE06_unless_they_name_another_method": [], "band_gap_eV": {"HSE06": 0.75, "r2SCAN": 0.35}, "binding_energies": {"at_fixed_charge": [{"reaction": "B_Ge(-1) + P_Ge(+1) → B_Ge–P_Ge(0)", "binding_eV": {"HSE06": 0.2, "r2SCAN": 0.21, "r2SCAN_in_the_large_cell": 0.21}}], "by_fermi_level_in_HSE06": [{"fermi_level": "the valence band's top", "reaction": "B_Ge(-1) + P_Ge(+1) → B_Ge–P_Ge(0)", "binding_eV": {"HSE06": 0.2}}, {"fermi_level": "mid-gap", "reaction": "B_Ge(-1) + P_Ge(+1) → B_Ge–P_Ge(0)", "binding_eV": {"HSE06": 0.2}}, {"fermi_level": "the conduction band's bottom", "reaction": "B_Ge(-1) + P_Ge(+1) → B_Ge–P_Ge(0)", "binding_eV": {"HSE06": 0.2}}], "between_neutral_defects_in_HSE06": {"binding_eV": {"HSE06": 0.95}, "with_their_carriers_in_the_crystal": ["B_Ge(-1)", "P_Ge(+1)"]}, "further_apart_in_r2SCAN": {"charge": 0, "about": "Some pairings beyond nearest neighbours, on the nearest pair's kinds of site, each relaxed once at its spin, with no search. A negative energy means that it's bound more strongly.", "pairings": [{"sites_apart_Å": 4.01, "energy_above_the_nearest_pair_eV": {"r2SCAN": 0.0}}, {"sites_apart_Å": 4.71, "energy_above_the_nearest_pair_eV": {"r2SCAN": -0.01}}, {"sites_apart_Å": 5.68, "energy_above_the_nearest_pair_eV": {"r2SCAN": 0.04}}]}}, "stable_charges_in_HSE06": [0], "charge_transition_levels": [], "parts_alone": {"B_Ge": {"stable_charges_in_HSE06": [-1], "charge_transition_levels": []}, "P_Ge": {"stable_charges_in_HSE06": [1], "charge_transition_levels": []}}, "states": [{"method": "HSE06, with r²SCAN's change to the finer mesh in its energy", "charge": 0, "stable_for_fermi_levels_eV": [0.0, 0.75], "net_spin_μB": 0, "structure": "One B lies on a 4-fold site of Ge, with 1 P at 2.07 Å and 3 Ge at 2.17 to 2.18 Å. One P lies on a 4-fold site of Ge, with 1 B at 2.07 Å and 3 Ge at 2.45 Å. Those two atoms are 2.07 Å apart.", "energy_eV": {"HSE06": 7680.469}, "of_which_Kumagai_Oba_correction_eV": 0, "nearest_atoms": ["B 0.60 0.60 -0.60", "P -0.60 -0.60 0.60", "Ge -0.60 1.88 -1.88", "Ge 1.88 1.88 0.60", "Ge 1.88 -0.60 -1.88", "Ge -2.09 -2.09 -0.64", "Ge 0.64 -2.09 2.09", "Ge -2.09 0.64 2.09"]}], "search": {"charges_tried": [-2, -1, 0, 1, 2], "r2SCAN_relaxations_in_the_small_cell": 213, "r2SCAN_relaxations_in_the_main_cell": 14, "HSE06_relaxations": 1}, "host_crystal": {"lattice": "relaxed in r²SCAN", "primitive_cell_Å": ["0.0000 2.8377 -2.8377", "-2.8373 -2.8377 0.0000", "0.0000 2.8377 2.8377"], "atoms_Å": ["Ge -2.1280 0.7094 -2.1283", "Ge -0.7093 2.1283 2.1283"], "static_permittivity_in_r2SCAN_xx_yy_zz": [17.6, 17.6, 17.6], "supercells": {"small": {"atoms": 64, "nearest_image_Å": 11.3}, "main": {"atoms": 216, "nearest_image_Å": 17.0, "matrix": [[3, 6, 3], [3, 0, 3], [3, 0, -3]], "k_point": [0.23, -0.23, -0.25]}, "large": {"atoms": 440, "nearest_image_Å": 23.7}}}, "run_times": ["search of many r²SCAN relaxations, four at a time, in the small cell, 9 runs (64 atoms): 558 to 2,868 s each on 16 vCPUs (AMD EPYC).", "r²SCAN relaxation, in the main cell: 79 s on 32 vCPUs (AMD EPYC).", "r²SCAN relaxation, in the main cell, 17 runs: 6 to 12 s each on one H100.", "HSE06 band edges, in the primitive cell (2 atoms): 10 s on 32 vCPUs (AMD EPYC).", "r²SCAN band edges, in the primitive cell, 2 runs (2 atoms): 6 to 20 s each on 32 vCPUs (AMD EPYC).", "HSE06 relaxation, in the main cell, 2 runs: 16 to 19 s each on one H100.", "r²SCAN single point, in the main cell on 2×2×2 k-points: 239 s on 32 vCPUs (AMD EPYC).", "r²SCAN single point, in the main cell on 2×2×2 k-points, 10 runs: 11 to 21 s each on one H100.", "r²SCAN single point, in the main cell: 5 s on one H100.", "r²SCAN relaxation, in the large cell, 2 runs: 14 to 21 s each on one H100."]}